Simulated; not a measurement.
{"formula": "La3CSb", "space_group": "P6_3/mmc", "property": "orbital make-up of the electronic states", "method": {"name": "r²SCAN+rVV10, with Löwdin's projections of the states", "program": "our DFT code", "known_error": "In our tests on 61 crystals, our DFT code and VASP agreed within 0.05 eV on a centre and 1 point on a share nine times in ten, but another choice of orbitals often changes a share by 10 to 60% of itself, and typically moves a centre by 0.1 eV, or by 0.3 for an early metal's d and 0.7 for a metal's p."}, "notes": ["Our DFT code projects the states on free atoms' orbitals, made orthogonal by Löwdin's method, and our own script averages over energy, so counts and shares are approximate.", "A shell's centre is the mean energy of the middle 80% of its filled states, over all its element's atoms, and its marks are the means around their 10% and 90% points. Its count includes its share of the bonds, so a formally empty shell has one too.", "Energies are from the Fermi level, and states are counted down to −12 eV, or −17 for La 5d, C 2p, Sb 5s and Sb 5p. A shell may have gaps between its marks, so its centre is a mean and needn't be a level. Weight in a distant band can pull a mark far out, and the centre too.", "Densities of states are of both spins, and are converged to about 5%, except beside narrow peaks and in dips. Those at the Fermi level are averaged over about 0.1 eV, so beside a steep edge they take in its tail.", "The rest of the states lies in shells that aren't named, such as most elements' outer s, or in no orbital, as between the atoms. Most metals' empty p shells aren't projected on, so their neighbours' counts and shares take in part of that weight.", "The d shell of La is wide enough to take in part of the neighbours' states, so its weight in the filled states and at the Fermi level can be too high.", "The f shell of La is empty in the free atom, so its count is mixed in from other states, and its weight in the filled states and at the Fermi level depends much on the projection.", "These states are calculated without spin–orbit coupling, which would split Sb 5p."], "caution": "The crystal's structure or ground state is in some doubt; see the notes after the results.", "structure": {"cell": {"a": 7.074, "c": 6.229}, "sites": [["La", "6h", 0.8349, 0.6698, 0.25], ["C", "2a", 0, 0, 0], ["Sb", "2c", "1/3", "2/3", 0.25]], "relaxed_in": "r²SCAN+rVV10", "starting_structure": "a calculated one from the Alexandria database"}, "values": {"filled_shells": {"La 5d": {"electrons_per_atom": 2.1, "centre_eV": null, "lower_mark_eV": null, "upper_mark_eV": -0.2}, "La 4f": {"electrons_per_atom": 0.2, "centre_eV": -1.75, "lower_mark_eV": -5.1, "upper_mark_eV": -0.2}, "C 2p": {"electrons_per_atom": 3.0, "centre_eV": -2.17, "lower_mark_eV": -3.1, "upper_mark_eV": -1.4}, "Sb 5s": {"electrons_per_atom": 1.5, "centre_eV": -9.36, "lower_mark_eV": -9.6, "upper_mark_eV": -8.9}, "Sb 5p": {"electrons_per_atom": 3.7, "centre_eV": -2.65, "lower_mark_eV": -3.5, "upper_mark_eV": -1.7}}, "states_at_the_fermi_level_per_eV_per_atom": 0.72, "mean_states_per_eV_per_atom_in_ranges_from_the_fermi_level": {"−1.5 to 0 eV": 0.36, "−0.3 to 0 eV": 0.73, "0 to 0.3 eV": 0.65, "0 to 1.5 eV": 0.9}, "shares_at_the_fermi_level_percent": {"La 5d": 80, "La 4f": 8, "C 2p": 3, "Sb 5p": 3, "the rest": 6}, "states_at_the_fermi_level_per_eV_per_atom_of_its_element": {"La 5d": 0.96, "La 4f": 0.094, "C 2p": 0.12, "Sb 5s": 0.01, "Sb 5p": 0.093}}, "ground_state": {"method": "r²SCAN+rVV10", "program": "our DFT code", "energy_above_hull_meV_per_atom": 0, "magnetic_order": "ferromagnetic", "kind_of_order_is_decided_in_this_method": false}, "notes_on_the_results": {"notes": ["Part of La 5d lies far down, among the s bands, which pull its lower mark down to −7.2 eV, and can pull its centre too, which comes out at −2.26 eV, so neither is given as a value.", "Within 1.5 eV of the Fermi level the density of states, per eV and atom and averaged over about 0.1 eV, is highest (1.40) at the upper end of that range. Within 1.5 eV of the Fermi level it is lowest (0.067) at −0.85 eV.", "The remaining notes are on the crystal's structure and ground state.", "The magnetic order is undecided, since a rougher run with opposed spins, which are slight within the atomic spheres, ended near or below parallel spins and wasn't followed up. DFT often gives a metal weak moments that the real one lacks, so this one's may not be real."]}, "run_times": {"this_property": ["Our DFT code, r²SCAN+rVV10 single point with density of states (10 atoms, 6×6×6 k-mesh, 11×11×11 k-mesh for the density of states, spin-polarised): 55 s on 16 vCPUs (AMD EPYC)."]}}